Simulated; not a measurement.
{"formula": "NiInPaS3", "space_group": "Cmcm", "property": "relaxed structure and formation energy", "method": {"name": "r²SCAN", "program": "dft", "known_error": "On compounds of Pa to Cm in our tests, with or without rVV10, it missed over 50 measured formation enthalpies by 0.07 to 0.08 eV per atom and 147 volumes by 2.2% on average. Its competing phases and elements may have used any of our builds. Put on one zero, their energies agreed within 0.13 meV per atom in nine of ten, but about one magnetic run in fifty ended in another state."}, "notes": ["A learned potential took the relaxation's first steps, and DFT finished it. No distortion of lower symmetry was looked for, except any that an order of spins or orbitals brings, so the crystal may be unstable against one.", "The values with spin–orbit coupling rest on a further run, with no atom moved. All the others leave it out. With Pa to Cm we haven't tested the coupling's effect on the formation energy against measurement, and it can differ much between functionals and between programs.", "The hull is built from a list of measured and predicted phases of these elements, in the same method. Most of those were relaxed by a learned potential and then loosely by DFT, which in a few left the potential's cell as it was.", "In our tests the cohesive energies of 22 transition metals missed by 0.4 eV per atom on average, and a compound carries its elements' errors in proportion.", "In our tests the cohesive energies of Th to Cm missed by up to 1 eV per atom.", "A label such as S1 counts that element's sites, in the structure's order.", "Our list of phases has no other structure of this formula, so none was compared.", "Few compounds of Pa have been made, so a missing competing phase is likelier than usual.", "Protactinium has no stable isotope, so this crystal is radioactive.", "With spin–orbit coupling a gap in r²SCAN is usually too narrow, so it needn't be nearer the real one than the gap without."], "caution": "Some of these results are doubtful; see the notes after them.", "values": {"formation_energy_eV_per_atom": -1.194, "energy_above_hull_meV_per_atom": 36, "cohesive_energy_eV_per_atom": 4.91, "band_gap_eV": 0.55, "gap_is_direct": false, "least_direct_gap_eV": 0.63, "density_g_per_cm3": 6.09, "volume_Å3_per_atom": 22.74, "magnetic_order": "none", "formation_energy_with_spin_orbit_eV_per_atom": -1.198, "band_gap_with_spin_orbit_eV": 0.41, "least_direct_gap_with_spin_orbit_eV": 0.53, "dimensions_of_bonding": 3, "is_polar": false, "nearest_neighbours_Å": {"Ni–S": 2.25, "Pa–S": 2.65, "In–S": 3.21}, "neighbours": {"Ni": "4 S (2 at 2.25 and 2 at 2.31 Å) and 4 Pa at 3.19 Å [NiS₄ tetrahedron]", "In": "8 S (4 at 3.21, 2 at 3.27 and 2 at 3.65 Å)", "Pa": "6 S (2 at 2.65 and 4 at 2.69 Å), 4 Ni at 3.19 Å and 2 Pa at 3.85 Å [PaS₆ octahedron]", "S1": "2 Ni at 2.31 Å (113° apart), 2 Pa at 2.65 Å and 2 In at 3.27 Å", "S2": "1 Ni at 2.25 Å, 2 Pa at 2.69 Å and 3 In (2 at 3.21 and 1 at 3.65 Å)"}, "shortest_distances_of_other_pairs_Å": {"Ni–In": 3.69, "Ni–Ni": 3.85, "In–In": 3.85}, "lowest_mixture_of_other_formulas": [{"formula": "Ni3Pa6S14", "space_group": "P3", "share_of_atoms": 0.639, "formation_energy_eV_per_atom": -1.632, "structure_is_from": "Alexandria"}, {"formula": "InS", "space_group": "P6_3/mmc", "share_of_atoms": 0.185, "formation_energy_eV_per_atom": -0.707, "structure_is_by_analogy": true}, {"formula": "NiIn", "space_group": "P6/mmm", "share_of_atoms": 0.111, "formation_energy_eV_per_atom": -0.222, "structure_is_from": "the Materials Project"}, {"formula": "Ni3In2S2", "space_group": "R-3m", "share_of_atoms": 0.065, "formation_energy_eV_per_atom": -0.488, "structure_is_from": "the Materials Project"}], "energy_above_that_mixture_meV_per_atom": 36}, "structure": {"cell": {"a": 3.85, "b": 14.111, "c": 10.045}, "sites": [["Ni", "4c", 0, 0.4703, 0.25], ["In", "4c", 0, 0.7474, 0.25], ["Pa", "4a", 0, 0, 0], ["S", "4c", 0, 0.0603, 0.25], ["S", "8f", 0, 0.3761, 0.0688]], "relaxed_in": "r²SCAN", "before_relaxation": {"source": "a calculated one from the Alexandria database", "space_group": "Cmcm", "cell": {"a": 3.869, "b": 14.209, "c": 10.066}, "sites": [["Ni", "4c", 0, 0.471, 0.25], ["In", "4c", 0, 0.7484, 0.25], ["Pa", "4a", 0, 0, 0], ["S", "4c", 0, 0.061, 0.25], ["S", "8f", 0, 0.3771, 0.0677]]}}, "notes_on_the_results": {"notes": ["With a gap as narrow as this crystal's, r²SCAN can put the wrong valley lowest, as it does in Ge.", "Through its 4 S, Ni shares edges with 3 In and 4 Pa, and corners with 2 Ni (Ni–S–Ni 113°) and 4 In. Through its 8 S, In shares faces with 2 In, edges with 3 Ni, 4 In and 6 Pa, and corners with 4 Ni and 4 Pa. Through its 6 S, Pa shares edges with 4 Ni, 6 In and 2 Pa, and corners with 4 In and 2 Pa (Pa–S–Pa 143°).", "The formation energy is relative to ferromagnetic fcc Ni, tetragonal In, tetragonal Pa and orthorhombic S₈.", "The InS in the mixture lies 5 meV per atom below a measured form, which is in space group Pnnm (COD 1540925).", "No lower state came from starting with parallel spins.", "The band gap is indirect, from a point near k = (0.04, 0, 0) to a point near k = (0.37, 0.78, 0.08). The least direct gap lies at Γ. Here k is in the reciprocal axes of the conventional cell.", "Spin–orbit coupling changes the gap by at most a third, and on average narrows the direct gaps by under a third of the least one, so the bands are taken not to be inverted by it.", "At its size, the gap in r²SCAN is typically 20 to 40% too narrow, by our tests, and can be under half the real one."]}, "run_times": {"relaxation_and_ground_state": ["The learned potential PET-OMat, first guess at the structure, which DFT may not use (12 atoms): 14 s on 4 vCPUs (AMD EPYC).", "r²SCAN single point, 5 runs (12 atoms): from 8 s (81 k-points, light settings) to 23 s (48 k-points, spin-polarised) on 4 vCPUs (Intel Xeon), summing to 84 s.", "r²SCAN relaxation, 2 runs (12 atoms): 6 s (144 k-points, 2 steps) and 14 s (80 k-points, 8 steps) on 16 vCPUs (Intel Xeon).", "r²SCAN single point with band energies (12 atoms, 96 k-points, bands at 100 k-points): 15 s on 16 vCPUs (Intel Xeon).", "r²SCAN single point with band energies, 2 runs (12 atoms, 96 k-points): 19 s (bands at 10 k-points) and 22 s (bands at 19 k-points) on 4 vCPUs (Intel Xeon).", "r²SCAN+SOC single point with band energies, 2 runs (12 atoms, 81 k-points): 12 s (with a search for the band edges over many further k-points) and 18 s (bands at 13 k-points) on 16 vCPUs.", "Together these used 27 vCPU-minutes."]}}